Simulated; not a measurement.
{"formula": "(NH4)2Ni(SO4)2·6H2O", "space_group": "P2_1/c", "property": "refractive index and optical absorption", "method": {"name": "r²SCAN+U+rVV10 by independent particles, moved to HSE06's gap, without excitons, local fields, phonons or spin–orbit coupling", "program": "dft", "known_error": "We have no test on magnets, and in our tests on 54 other crystals with direct gaps over 1.2 eV, it missed the refractive index measured below the gap by 3% on average."}, "notes": ["In a magnet one shift for all transitions is crude, and those within an ion's own shell, which colour many such crystals, are missing.", "The onsets share the error of HSE06's gap. In our tests on 44 magnetic insulators of 3d metals, HSE06 missed the measured gap, mostly an edge of absorption, by 0.7 eV on average, and was usually too wide.", "The remaining notes are on the crystal's structure and ground state.", "In our tests on oxides of divalent Mn or Ni, the gap in r²SCAN with a U was mostly too narrow, by up to 1.8 eV.", "r²SCAN+U+rVV10 can choose the wrong magnetic order, or give one to a crystal that really has none."], "caution": "Some of these results are doubtful; see the notes after them.", "structure": {"cell": {"a": 6.224, "b": 12.199, "c": 8.986, "beta": 107.29}, "sites": [["N", "4e", 0.356, 0.1602, 0.6447], ["H", "4e", 0, 0.1877, 0.8616], ["H", "4e", 0.0558, 0.5958, 0.7667], ["H", "4e", 0.0908, 0.1185, 0.2578], ["H", "4e", 0.1924, 0.1703, 0.5767], ["H", "4e", 0.3167, 0.0868, 0.2216], ["H", "4e", 0.3213, 0.6456, 0.5252], ["H", "4e", 0.3416, 0.5546, 0.4097], ["H", "4e", 0.3803, 0.079, 0.6783], ["H", "4e", 0.392, 0.2095, 0.7413], ["H", "4e", 0.4576, 0.1811, 0.5768], ["Ni", "2a", 0, 0, 0], ["S", "4e", 0.2644, 0.629, 0.0848], ["O", "4e", 0.0402, 0.1131, 0.8396], ["O", "4e", 0.0549, 0.6743, 0.1082], ["O", "4e", 0.1597, 0.109, 0.174], ["O", "4e", 0.2137, 0.559, 0.946], ["O", "4e", 0.3037, 0.5664, 0.5067], ["O", "4e", 0.3884, 0.5641, 0.2242], ["O", "4e", 0.4117, 0.722, 0.0684]], "relaxed_in": "r²SCAN+U+rVV10 (U = 2.4 eV on Ni)", "starting_structure": "a measured one from the Crystallography Open Database"}, "values": {"refractive_index_at_long_wavelengths": 1.53, "electronic_permittivity": 2.33, "refractive_index_at_589_nm": 1.53, "refractive_index_at_589_nm_by_polarisation": {"at 8° from a": 1.53, "along b": 1.54, "nearly perpendicular to the ab plane": 1.54}, "birefringence_at_long_wavelengths": 0.015, "birefringence_at_589_nm": 0.016, "abbe_number": 81, "onset_of_direct_absorption_at_1_per_μm_eV": 6.84, "onset_above_band_gap_eV": 0.33, "onset_of_direct_absorption_at_10_per_μm_eV": 8.14, "direct_absorption_at_589_nm_per_μm": 0, "efficiency_of_an_ideal_solar_cell_0.5_μm_thick_by_direct_absorption_percent": 0.0}, "measured": ["Measured: refractive index 1.5007 (monoclinic, at 589 nm).", "Measured: size of the birefringence 0.0132 (monoclinic Tutton's salt, single crystal, at 589 nm)."], "ground_state": {"method": "r²SCAN+U+rVV10", "program": "dft", "energy_above_hull_meV_per_atom": 0, "magnetic_order": "ferromagnetic", "kind_of_order_is_decided_in_this_method": false}, "notes_on_the_results": {"notes": ["Every transition is moved up by 1.19 eV, which makes the least direct gap 6.67 eV, as in HSE06. The band gap in HSE06 is 6.51 eV, and without a phonon or the flip of a spin nothing is absorbed between the two.", "The transition across r²SCAN+U+rVV10's least direct gap, at Γ, is forbidden or nearly so: its Kane energy 2|p|²/m is under 0.01 eV. The first transition at that point whose mean Kane energy is 1 eV or more lies 1.32 eV higher.", "Some polarisation reaches 1 per μm at 6.82 eV, but from 7.22 to 7.53 eV none does, and only at 7.63 eV do they all. The first polarisation lies at 5° from c and the last at 5° from a, 82° apart. In between, the strongest absorption falls back to 0.15 per μm, at 7.28 eV.", "Up to 14 eV, the mean ε₂, smoothed by 0.1 eV, has peaks of 0.34 at 8.2 eV, 2.6 at 10.8 eV and 2.2 at 13.6 eV.", "A weaker band lies below the main absorption, and the onset at 1 per μm may be either's.", "The remaining notes are on the crystal's structure and ground state.", "The magnetic order is undecided, since the lowest states are too close to rank with confidence."]}, "run_times": {"this_property": ["HSE06 single point with band energies (78 atoms, 12 k-points, bands at 8 k-points, spin-polarised): 51 s on 32 vCPUs (AMD EPYC).", "r²SCAN+U+rVV10 single point with independent-particle optics (78 atoms, 72 k-points, 326 bands, k·p interpolation between the k-points, spin-polarised): 2.8 min on 16 vCPUs (AMD EPYC).", "r²SCAN+U+rVV10 single point with independent-particle optics (78 atoms, 72 k-points, 1 k-point for the optics, 129 empty bands, spin-polarised): 8.0 min on 16 vCPUs (Intel Xeon).", "Together these used 3.3 vCPU-hours."]}}